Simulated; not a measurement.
{"subject": "Diffusion of W along the coincidence interface of Ru(0001) with N-terminated WC-type TaN(0001)", "series": ["Solutes and the host's own atoms diffusing along the coincidence interface of Ru(0001) with N-terminated WC-type TaN(0001), in which the moving element changes", "Diffusion of W along interfaces of Ru (hcp), in which the liner or cap changes"], "method": "Plane-wave PAW r²SCAN, at a cutoff of 510 eV, with no spin–orbit coupling, zero-point energy, tunnelling or entropy. The periodic cell has 187 sites and one defect, 10.8 Å from its images. Its size is fixed, as are the atoms at its second interface, 12.3 Å away through the Ru and 10.0 Å on the other side. The perfect crystal's cell has 96 sites, and meshes that are about as dense. A learned potential proposed the defect's forms and the hops between them, some of several atoms at once, from 4.5 Å into the Ru, where heights are negative, to 1.0 Å beyond the interface. The guest wasn't tried on the sites of the TaN or inside that, where it may lie lower. An optimiser of ours then relaxed on r²SCAN's forces the forms that might be lowest, and the forms and saddles of the lowest routes, aiming at 0.03 eV/Å, on 4 k-points and with a Gaussian smearing of 0.25 eV. Those runs had no spin. It passed by those of the host's hops that the potential, corrected by the case's DFT results, put about 0.3 eV or more under their route's top. Hops in which atoms pass from site to site in a ring round the cell were left out. Each relaxed hop was traced from end to end, in steps that move no atom by more than about 1 Å, so a short one may have no points but its ends and its top. No frequencies were calculated. Each energy is a single point on 25 k-points, with a search for lower electronic states, extrapolated from a smearing of 0.15 eV. There the program solves a few k-points and interpolates to the rest, and the search's trials take a coarser mesh. The other methods are such single points on r²SCAN's deciding structures, on 25 k-points, scaled to their own volume of Ru: PBEsol (480 eV, lengths × 0.9954) and RPBE (480 eV, lengths × 1.0116). Lengths, charges and moments are r²SCAN's. A route is a chain of hops that carries W on without end, at least partly along the named direction, and its migration barrier is its highest point over that defect's lowest form. A guest and its vacancy or extra atom travel together, within about half the cell's width, so routes on which they part are left out. Each activation energy counts from the lowest state in its own cell, so where the interface binds the mover it can have a higher one than the crystal and still carry more. An activation energy adds the cost of forming that defect from the lowest state of W in the same cell, with the host's atoms taken from or given to the perfect crystal.", "known_errors": "In random cases without a gap, a second search, twice as hard and on another potential, changed the easiest direction's value by 0.03 eV on average (2% of the mean value), and by over 0.1 eV in 4 of 32, and the other direction's by 0.02 eV on average (1% of the mean value), and by over 0.1 eV in 3 of 32. In tests, mostly of metals' grain boundaries, a new search in a cell of about twice the area changed the easiest direction's value by 0.15 eV on average (8% of the mean value), and by over 0.1 eV in 7 of 12, and the other direction's by 0.13 eV on average (6% of the mean value), and by over 0.1 eV in 3 of 11. One ordered boundary or interface at 0 K isn't a real one, which is more disordered and has many routes.", "lab_check": "This sort missed its lab check, of activation energies along wires' interfaces. Differences between liners or caps were off by 0.39 eV, or 128% of their measured size. Real liners and caps are often amorphous, and ours are crystals.", "clean_interface": {"method": "r²SCAN", "surface_cells_of_wire_and_partner": [16, 13], "angle_between_their_shortest_lattice_vectors_deg": 13.9, "wire_strain_percent": 0, "partner_principal_strains_percent": [2.2, 2.2], "wire_thickness_A": 12.3, "partner_thickness_A": 10.0, "wire_atoms_in_a_full_layer": 16, "wire_atoms_added_at_the_interface": 0, "wires_outer_layers": [{"atoms": 16, "spacing_from_the_partners_first_layer_A": 1.81}], "pairs_across_the_interface": {"Ru-N": {"shortest_A": 1.97, "within_2.6_A": {"pairs_per_nm2": 18.7, "mean_A": 2.11}}, "Ru-Ta": {"shortest_A": 2.98, "within_3.79_A": {"pairs_per_nm2": 35.5, "mean_A": 3.43}}}, "work_of_separation_J_m2": 3.05, "work_of_parting_one_layer_within_the_wire_J_m2": 5.81, "found_by": "learned potentials' searches over translations and the number of the wire's atoms, with the lowest forms relaxed in r²SCAN. The orientation and termination were chosen, and the interface was kept sharp."}, "in_the_perfect_crystal": [{"defect": "W on a site", "searched": {"PET-MAD": {"starts": 5, "forms": 1}, "r²SCAN": {"forms": 1}}, "forms": [{"form": "A", "W": {"neighbours_A": {"Ru": [2.65, 2.65, 2.65, 2.65, 2.65, 2.65, 2.72, 2.72, 2.72, 2.72, 2.72, 2.72]}, "next_atom_beyond_those_A": 3.78, "Voronoi_volume_A3": 13.7, "from_the_nearest_Ru_site_A": 0.0, "Bader_charge_e": 0.91}, "over_the_lowest_form_eV": {"r²SCAN": 0.0}}], "lowest_form_over_the_lowest_state_of_W_here_eV": {"r²SCAN": 0.0, "PBEsol": 0.0, "RPBE": 0.0}}, {"defect": "W in place of Ru, with one Ru vacancy", "searched": {"PET-MAD": {"starts": 40, "forms": 15, "paths": 51}, "r²SCAN": {"forms": 11, "paths": 4, "further_tops_looked_at": 9}}, "forms": [{"form": "A", "W": {"neighbours_A": {"Ru": [2.65, 2.65, 2.65, 2.65, 2.65, 2.65, 2.72, 2.72, 2.72, 2.72, 2.73, 2.74]}, "next_atom_beyond_those_A": 3.77, "Voronoi_volume_A3": 13.7, "from_the_nearest_Ru_site_A": 0.0, "Bader_charge_e": 0.93}, "emptiest_Ru_site_before_it_was_emptied": {"neighbours_A": {"Ru": [2.64, 2.64, 2.64, 2.64, 2.64, 2.64, 2.7, 2.7, 2.7, 2.7, 2.7, 2.7]}, "next_atom_beyond_those_A": 3.78, "Voronoi_volume_A3": 13.5}, "nearest_atom_to_that_site_now_A": 2.61, "W_to_that_A": 5.41, "over_the_lowest_form_eV": {"r²SCAN": 0.0}}, {"form": "B", "W": {"neighbours_A": {"Ru": [2.63, 2.63, 2.64, 2.64, 2.68, 2.68, 2.68, 2.72, 2.72, 2.77, 2.77]}, "next_atom_beyond_those_A": 3.72, "Voronoi_volume_A3": 14.9, "from_the_nearest_Ru_site_A": 0.08, "Bader_charge_e": 0.89}, "emptiest_Ru_site_before_it_was_emptied": {"neighbours_A": {"Ru": [2.64, 2.64, 2.64, 2.64, 2.64, 2.64, 2.7, 2.7, 2.7, 2.7, 2.7, 2.7]}, "next_atom_beyond_those_A": 3.78, "Voronoi_volume_A3": 13.5}, "nearest_atom_to_that_site_now_A": 2.57, "W_to_that_A": 2.57, "over_the_lowest_form_eV": {"r²SCAN": 0.04}}, {"form": "C", "W": {"neighbours_A": {"Ru": [2.65, 2.65, 2.65, 2.65, 2.65, 2.66, 2.71, 2.72, 2.72, 2.72, 2.72, 2.76]}, "next_atom_beyond_those_A": 3.77, "Voronoi_volume_A3": 13.7, "from_the_nearest_Ru_site_A": 0.0, "Bader_charge_e": 0.91}, "emptiest_Ru_site_before_it_was_emptied": {"neighbours_A": {"Ru": [2.64, 2.64, 2.64, 2.64, 2.64, 2.64, 2.7, 2.7, 2.7, 2.7, 2.7, 2.7]}, "next_atom_beyond_those_A": 3.78, "Voronoi_volume_A3": 13.5}, "nearest_atom_to_that_site_now_A": 2.6, "W_to_that_A": 4.65, "over_the_lowest_form_eV": {"r²SCAN": 0.07}}, {"form": "D", "W": {"neighbours_A": {"Ru": [2.65, 2.65, 2.65, 2.65, 2.66, 2.66, 2.72, 2.72, 2.72, 2.72, 2.73, 2.73]}, "next_atom_beyond_those_A": 3.78, "Voronoi_volume_A3": 13.7, "from_the_nearest_Ru_site_A": 0.0, "Bader_charge_e": 0.91}, "emptiest_Ru_site_before_it_was_emptied": {"neighbours_A": {"Ru": [2.64, 2.64, 2.64, 2.64, 2.64, 2.64, 2.7, 2.7, 2.7, 2.7, 2.7, 2.7]}, "next_atom_beyond_those_A": 3.78, "Voronoi_volume_A3": 13.5}, "nearest_atom_to_that_site_now_A": 2.61, "W_to_that_A": 6.02, "over_the_lowest_form_eV": {"r²SCAN": 0.08}}], "lowest_form_over_the_lowest_state_of_W_here_eV": {"r²SCAN": 2.81, "PBEsol": 3.04, "RPBE": 2.65}, "main_hops": [{"hop": 1, "between_forms": ["B", "B"], "atoms_that_move_A": [["W", 2.49]], "W_at_the_top": {"neighbours_A": {"Ru": [2.45, 2.45, 2.45, 2.46]}, "next_atom_beyond_those_A": 2.98, "Voronoi_volume_A3": 17.3, "Bader_charge_e": 0.87}, "top_over_its_two_ends_eV": {"r²SCAN": [1.81, 1.81]}, "top_over_the_lowest_form_eV": {"r²SCAN": 1.85}}, {"hop": 2, "between_forms": ["C", "B"], "atoms_that_move_A": [["Ru", 2.67]], "Ru_at_the_top": {"neighbours_A": {"Ru": [2.4, 2.44, 2.44, 2.54, 2.79, 2.8, 2.83, 2.84]}, "next_atom_beyond_those_A": 3.45, "Voronoi_volume_A3": 16.7, "Bader_charge_e": 0.08}, "top_over_its_two_ends_eV": {"r²SCAN": [2.29, 2.33]}, "top_over_the_lowest_form_eV": {"r²SCAN": 2.37}}, {"hop": 3, "between_forms": ["D", "A"], "atoms_that_move_A": [["Ru", 2.57]], "Ru_at_the_top": {"neighbours_A": {"Ru": [2.45, 2.45, 2.45, 2.45]}, "next_atom_beyond_those_A": 2.94, "Voronoi_volume_A3": 17.2, "Bader_charge_e": 0.08}, "top_over_its_two_ends_eV": {"r²SCAN": [2.3, 2.38]}, "top_over_the_lowest_form_eV": {"r²SCAN": 2.38}}, {"hop": 4, "between_forms": ["D", "C"], "atoms_that_move_A": [["Ru", 2.69]], "Ru_at_the_top": {"neighbours_A": {"Ru": [2.39, 2.44, 2.44, 2.55, 2.8, 2.81, 2.81, 2.82]}, "next_atom_beyond_those_A": 3.47, "Voronoi_volume_A3": 16.7, "Bader_charge_e": 0.09}, "top_over_its_two_ends_eV": {"r²SCAN": [2.38, 2.38]}, "top_over_the_lowest_form_eV": {"r²SCAN": 2.46}}], "lowest_route_in_any_direction": {"hops_in_a_repeat": 14, "repeat_A": 4.26, "highest_hop": 4, "migration_barrier_eV": {"r²SCAN": 2.46, "PBEsol": 2.52, "RPBE": 2.26}}}, {"defect": "W as an interstitial, or on a site beside an interstitial Ru atom", "not_calculated": "The learned potential put this defect's forms, and any routes that it found, over 1 eV above another's."}], "at_the_interface": [{"defect": "W on a site", "searched": {"PET-MAD": {"starts": 28, "forms": 12}, "r²SCAN": {"forms": 1}}, "forms": [{"form": "A", "W": {"height_A": -0.54, "neighbours_A": {"N": [2.05, 2.27, 2.3]}, "next_atom_beyond_those_A": 2.62, "Voronoi_volume_A3": 12.4, "from_the_nearest_Ru_site_A": 0.45, "Bader_charge_e": 1.35}, "over_the_lowest_form_eV": {"r²SCAN": 0.0}}], "lowest_form_over_the_lowest_state_of_W_here_eV": {"r²SCAN": 0.0, "PBEsol": 0.0, "RPBE": 0.0}}, {"defect": "W in place of Ru, with one Ru vacancy", "searched": {"PET-MAD": {"starts": 290, "forms": 272, "paths": 306}, "r²SCAN": {"forms": 19, "paths": 13, "further_tops_looked_at": 14}}, "forms": [{"form": "A", "W": {"height_A": -0.71, "neighbours_A": {"N": [2.12, 2.32, 2.37], "Ru": [2.61, 2.71, 2.72, 2.73, 2.75, 2.77, 2.78, 2.8, 2.85], "Ta": [2.87]}, "next_atom_beyond_those_A": 3.62, "Voronoi_volume_A3": 12.4, "from_the_nearest_Ru_site_A": 0.25, "Bader_charge_e": 1.28}, "emptiest_Ru_site_before_it_was_emptied": {"height_A": -0.93, "neighbours_A": {"N": [2.17, 2.75, 2.81], "Ru": [2.53, 2.56, 2.6, 2.62, 2.67, 2.7, 2.7, 2.73, 2.75]}, "next_atom_beyond_those_A": 3.38, "Voronoi_volume_A3": 12.7}, "nearest_atom_to_that_site_now_A": 2.22, "W_to_that_A": 4.46, "over_the_lowest_form_eV": {"r²SCAN": 0.0}}, {"form": "B", "W": {"height_A": -0.71, "neighbours_A": {"N": [2.13, 2.27, 2.43], "Ru": [2.62, 2.71, 2.72, 2.72, 2.74, 2.74]}, "next_atom_beyond_those_A": 2.76, "Voronoi_volume_A3": 12.4, "from_the_nearest_Ru_site_A": 0.24, "Bader_charge_e": 1.28}, "emptiest_Ru_site_before_it_was_emptied": {"height_A": -0.93, "neighbours_A": {"N": [2.17, 2.75, 2.81], "Ru": [2.53, 2.56, 2.6, 2.62, 2.67, 2.7, 2.7, 2.73, 2.75]}, "next_atom_beyond_those_A": 3.38, "Voronoi_volume_A3": 12.7}, "nearest_atom_to_that_site_now_A": 2.22, "W_to_that_A": 4.85, "over_the_lowest_form_eV": {"r²SCAN": 0.01}}, {"form": "C", "W": {"height_A": -0.73, "neighbours_A": {"N": [2.07, 2.39, 2.48], "Ru": [2.6, 2.7, 2.71, 2.72, 2.72, 2.76, 2.78, 2.81, 2.84], "Ta": [2.9]}, "next_atom_beyond_those_A": 3.64, "Voronoi_volume_A3": 12.5, "from_the_nearest_Ru_site_A": 0.17, "Bader_charge_e": 1.28}, "emptiest_Ru_site_before_it_was_emptied": {"height_A": -0.93, "neighbours_A": {"N": [2.17, 2.75, 2.81], "Ru": [2.53, 2.56, 2.6, 2.62, 2.67, 2.7, 2.7, 2.73, 2.75]}, "next_atom_beyond_those_A": 3.38, "Voronoi_volume_A3": 12.7}, "nearest_atom_to_that_site_now_A": 2.21, "W_to_that_A": 5.37, "over_the_lowest_form_eV": {"r²SCAN": 0.06}}, {"form": "D", "W": {"height_A": -0.88, "neighbours_A": {"N": [1.99]}, "next_atom_beyond_those_A": 2.6, "Voronoi_volume_A3": 13.6, "from_the_nearest_Ru_site_A": 0.14, "Bader_charge_e": 1.18}, "emptiest_Ru_site_before_it_was_emptied": {"height_A": -0.93, "neighbours_A": {"N": [2.17, 2.75, 2.81], "Ru": [2.53, 2.56, 2.6, 2.62, 2.67, 2.7, 2.7, 2.73, 2.75]}, "next_atom_beyond_those_A": 3.38, "Voronoi_volume_A3": 12.7}, "nearest_atom_to_that_site_now_A": 2.23, "W_to_that_A": 2.67, "over_the_lowest_form_eV": {"r²SCAN": 0.47}}, {"form": "E", "W": {"height_A": -0.54, "neighbours_A": {"N": [2.11, 2.18, 2.24]}, "next_atom_beyond_those_A": 2.64, "Voronoi_volume_A3": 12.9, "from_the_nearest_Ru_site_A": 0.5, "Bader_charge_e": 1.36}, "emptiest_Ru_site_before_it_was_emptied": {"height_A": -0.94, "neighbours_A": {"N": [1.99]}, "next_atom_beyond_those_A": 2.54, "Voronoi_volume_A3": 12.8}, "nearest_atom_to_that_site_now_A": 1.99, "W_to_that_A": 2.94, "over_the_lowest_form_eV": {"r²SCAN": 0.71}}], "lowest_form_over_the_lowest_state_of_W_here_eV": {"r²SCAN": 0.54, "PBEsol": 0.76, "RPBE": 0.44}, "main_hops": [{"hop": 1, "between_forms": ["D", "E"], "atoms_that_move_A": [["W", 2.84]], "W_at_the_top": {"height_A": -0.71, "neighbours_A": {"N": [2.13, 2.18]}, "next_atom_beyond_those_A": 2.46, "Voronoi_volume_A3": 14.6, "Bader_charge_e": 1.38}, "top_over_its_two_ends_eV": {"r²SCAN": [2.08, 1.84]}, "top_over_the_lowest_form_eV": {"r²SCAN": 2.55}}], "lowest_route_along_[2-1-10]": {"hops_in_a_repeat": 26, "repeat_A": {"[2-1-10]": 5.41, "[01-10]": 9.37}, "highest_hop": 1, "migration_barrier_eV": {"r²SCAN": 2.55, "PBEsol": 2.51, "RPBE": 2.49}}, "lowest_route_along_[01-10]": {"hops_in_a_repeat": 26, "repeat_A": {"[2-1-10]": 5.41, "[01-10]": 9.37}, "highest_hop": 1, "migration_barrier_eV": {"r²SCAN": 2.55, "PBEsol": 2.51, "RPBE": 2.49}}}, {"defect": "W as an interstitial, or on a site beside an interstitial Ru atom", "not_calculated": "The learned potential put this defect's forms, and any routes that it found, over 1 eV above another's."}], "result": {"in the perfect crystal": {"carried_in_r²SCAN_by": "W in place of Ru, with one Ru vacancy", "activation_energy_eV": {"r²SCAN": 5.27, "PBEsol": 5.56, "RPBE": 4.9}}, "along [2-1-10]": {"carried_in_r²SCAN_by": "W in place of Ru, with one Ru vacancy", "activation_energy_eV": {"r²SCAN": 3.09, "PBEsol": 3.27, "RPBE": 2.93}}, "along [01-10]": {"carried_in_r²SCAN_by": "W in place of Ru, with one Ru vacancy", "activation_energy_eV": {"r²SCAN": 3.09, "PBEsol": 3.27, "RPBE": 2.93}}, "segregation_energy_eV_negative_if_bound": {"r²SCAN": -0.7, "PBEsol": -0.8, "RPBE": -0.6}, "easiest_top_over_the_lowest_state_in_the_perfect_crystal_eV": {"r²SCAN": 2.39, "PBEsol": 2.47, "RPBE": 2.33}, "easiest_direction_less_the_perfect_crystal_eV": {"r²SCAN": -2.18, "PBEsol": -2.29, "RPBE": -1.98}, "agreement": "The methods agree on the sign. In r²SCAN, PBEsol and RPBE the activation energy is lower along the interface. They span 0.31 eV, or 14% of the largest.", "with_the_segregation_energy_counted": {"about": "That difference plus the segregation energy is the change in the activation energy of the flux of W, while it's dilute and in equilibrium with the perfect crystal. A strongly bound one soon fills its sites, and then gains less.", "easiest_direction_less_the_perfect_crystal_eV": {"r²SCAN": -2.87, "PBEsol": -3.09, "RPBE": -2.57}, "agreement": "The methods agree on the sign. In r²SCAN, PBEsol and RPBE that flux has a lower activation energy along the interface. They span 0.52 eV, or 17% of the largest."}, "log10_rates": {"about": "The common logarithm of (kT/h) exp(−E/kT), per second, with that activation energy as E. The prefactor is assumed, and entropies and correlation are left out, so it may be off by a few powers of ten.", "at_100_C": {"easiest direction": {"r²SCAN": -28.8, "PBEsol": -31.3, "RPBE": -26.7, "spread": 4.6}, "perfect crystal": {"r²SCAN": -58.3, "PBEsol": -62.2, "RPBE": -53.3, "spread": 8.9}}, "at_400_C": {"easiest direction": {"r²SCAN": -10.0, "PBEsol": -11.3, "RPBE": -8.8, "spread": 2.5}, "perfect crystal": {"r²SCAN": -26.3, "PBEsol": -28.5, "RPBE": -23.5, "spread": 5.0}}}}, "structures": {"of": "W in place of Ru, with one Ru vacancy, at the interface, relaxed in r²SCAN", "cell_A": [[10.8172, 0.0, 0.0], [-5.4086, 9.368, 0.0], [-5.4086, 3.1227, 22.3276]], "interface_at_z_A": 11.16, "symbols": "Ta Ta Ta Ta Ta Ta Ta Ta Ta Ta Ta Ta Ta N N N N N N N N N N N N N Ru Ru Ru Ru Ru Ru Ru Ru Ru Ru Ru Ru Ru Ru Ru Ru N N N N N N N N N N N N N Ta Ta Ta Ta Ta Ta Ta Ta Ta Ta Ta Ta Ta N N N N N N N N N N N N N Ta Ta Ta Ta Ta Ta Ta Ta Ta Ta Ta Ta Ta N N N N N N N N N N N N N Ru Ru Ru Ru Ru Ru Ru Ru Ru Ru Ru Ru Ru Ru Ru Ru Ru Ru Ru Ru Ru Ru Ru Ru Ru Ru Ru Ru Ru Ru Ru Ru Ru Ru Ru Ru Ru Ru Ru Ru Ru Ru Ru Ru Ru Ru Ru Ru Ru Ru Ru Ru Ru Ru Ru Ru Ru Ru Ru Ru Ru Ru Ru Ru Ru Ru Ru Ru Ru Ru Ru Ru Ru Ru Ru Ru Ru Ru W", "lowest_form_A": [[-6.67, 8.16, 19.03], [-4.58, 6.02, 19.01], [-3.72, 8.9, 19.03], [-2.51, 3.83, 19.01], [-1.65, 6.72, 19.01], [-0.82, 9.62, 19.02], [-5.82, 11.03, 19.02], [0.41, 4.53, 19.03], [1.24, 7.45, 19.03], [-8.73, 10.32, 19.03], [-2.92, 11.77, 19.06], [3.3, 5.28, 19.02], [5.38, 3.14, 19.03], [-4.97, 7.68, 20.16], [-2.92, 5.52, 20.11], [-2.04, 8.37, 20.16], [-0.89, 3.34, 20.16], [-0.02, 6.23, 20.16], [0.83, 9.14, 20.27], [-4.19, 10.52, 20.27], [2.05, 4.13, 20.27], [2.89, 6.96, 20.27], [-7.06, 9.83, 20.27], [-1.19, 11.28, 20.27], [-5.82, 4.86, 20.16], [-9.16, 12.03, 20.16], [3.92, 3.11, 22.01], [2.55, 5.54, 21.94], [1.13, 7.89, 22.0], [-0.23, 10.15, 21.94], [-4.21, 3.13, 22.05], [-5.6, 5.44, 22.06], [-6.99, 7.84, 22.0], [-8.3, 10.2, 22.0], [-1.51, 3.24, 22.06], [-2.92, 5.52, 22.1], [-4.34, 7.84, 22.05], [-5.66, 10.25, 21.94], [1.16, 3.28, 22.01], [-0.2, 5.6, 22.05], [-1.64, 7.88, 22.06], [-3.02, 10.18, 22.01], [-4.92, 7.66, 12.12], [-2.89, 5.48, 12.15], [-2.02, 8.34, 12.13], [-0.85, 3.32, 12.11], [0.02, 6.16, 12.12], [0.96, 9.17, 11.96], [-4.15, 10.49, 12.02], [2.1, 4.06, 11.98], [2.95, 6.91, 12.0], [-7.06, 9.82, 11.98], [4.22, 1.81, 12.0], [5.05, 4.75, 12.06], [7.13, 2.52, 12.05], [-6.63, 8.12, 13.25], [-4.56, 5.97, 13.25], [-3.7, 8.86, 13.26], [-2.48, 3.78, 13.26], [-1.62, 6.68, 13.26], [-0.77, 9.57, 13.25], [-5.79, 11.0, 13.26], [0.46, 4.49, 13.25], [1.29, 7.42, 13.23], [2.14, 10.28, 13.31], [2.54, 2.36, 13.18], [3.35, 5.23, 13.21], [5.43, 3.06, 13.21], [-4.98, 7.66, 14.74], [-2.9, 5.49, 14.75], [-2.04, 8.38, 14.75], [-0.81, 3.32, 14.74], [0.03, 6.21, 14.74], [0.86, 9.1, 14.72], [-4.13, 10.54, 14.72], [2.11, 4.04, 14.71], [2.93, 6.93, 14.7], [-7.04, 9.81, 14.73], [-1.23, 11.26, 14.7], [5.0, 4.77, 14.72], [-3.73, 2.61, 14.74], [-6.64, 8.14, 16.14], [-4.57, 5.98, 16.13], [-3.72, 8.87, 16.14], [-2.48, 3.82, 16.14], [-1.64, 6.7, 16.14], [-0.81, 9.59, 16.14], [-5.8, 11.02, 16.14], [0.44, 4.53, 16.14], [1.26, 7.42, 16.13], [2.1, 10.3, 16.15], [2.51, 2.38, 16.13], [3.34, 5.26, 16.12], [5.42, 3.1, 16.13], [-4.99, 7.67, 17.54], [-2.9, 5.51, 17.52], [-2.06, 8.4, 17.54], [-0.82, 3.33, 17.54], [0.02, 6.23, 17.54], [0.84, 9.12, 17.56], [-4.14, 10.55, 17.56], [2.08, 4.06, 17.55], [2.91, 6.95, 17.55], [-7.06, 9.82, 17.56], [-1.24, 11.29, 17.55], [4.98, 4.79, 17.53], [-3.74, 2.62, 17.54], [7.9, 0.85, 1.76], [6.56, 3.18, 1.76], [5.18, 5.53, 1.76], [3.82, 7.87, 1.76], [-0.23, 0.84, 1.79], [-1.57, 3.2, 1.76], [-2.93, 5.53, 1.74], [-4.3, 7.86, 1.76], [2.48, 0.85, 1.8], [1.13, 3.2, 1.8], [-0.22, 5.56, 1.76], [-1.58, 7.88, 1.76], [5.2, 0.85, 1.79], [3.84, 3.19, 1.81], [2.48, 5.55, 1.79], [1.13, 7.89, 1.76], [3.82, 9.45, 3.91], [7.89, 2.42, 3.89], [6.52, 4.76, 3.89], [5.17, 7.1, 3.89], [-4.29, 9.46, 3.91], [-0.23, 2.43, 3.91], [-1.58, 4.77, 3.87], [-2.94, 7.12, 3.87], [-1.59, 9.47, 3.92], [2.47, 2.43, 3.94], [1.12, 4.76, 3.93], [-0.24, 7.12, 3.89], [1.12, 9.46, 3.91], [5.17, 2.43, 3.92], [3.81, 4.76, 3.92], [2.46, 7.11, 3.92], [2.45, 10.25, 6.07], [6.51, 3.22, 6.05], [5.15, 5.57, 6.06], [3.8, 7.91, 6.05], [-5.67, 10.25, 6.06], [-1.6, 3.23, 6.04], [-2.96, 5.57, 6.02], [-4.31, 7.91, 6.04], [-2.96, 10.25, 6.08], [1.1, 3.22, 6.09], [-0.25, 5.57, 6.05], [-1.61, 7.91, 6.04], [-0.25, 10.26, 6.07], [3.81, 3.23, 6.11], [2.45, 5.58, 6.08], [1.1, 7.91, 6.05], [3.78, 9.5, 8.24], [7.85, 2.44, 8.19], [6.49, 4.8, 8.16], [5.14, 7.16, 8.15], [-4.34, 9.49, 8.21], [-0.27, 2.44, 8.19], [-1.62, 4.8, 8.13], [-2.97, 7.14, 8.13], [-1.62, 9.5, 8.19], [2.47, 2.49, 8.23], [1.1, 4.8, 8.21], [-0.26, 7.14, 8.14], [1.1, 9.49, 8.2], [5.12, 2.46, 8.23], [3.78, 4.77, 8.23], [2.44, 7.16, 8.2], [6.53, 3.24, 10.25], [5.17, 5.52, 10.23], [3.78, 7.86, 10.29], [-5.68, 10.31, 10.34], [-1.52, 3.3, 10.23], [-2.95, 5.57, 10.18], [-4.38, 7.86, 10.21], [-3.03, 10.31, 10.28], [1.12, 3.33, 10.28], [-0.27, 5.68, 10.21], [-1.7, 7.96, 10.21], [-0.4, 10.27, 10.34], [2.45, 5.6, 10.32], [1.03, 7.95, 10.25], [2.37, 10.33, 10.46]], "top_of_the_easiest_route_A": [[-6.67, 8.16, 19.03], [-4.58, 6.02, 19.01], [-3.72, 8.9, 19.03], [-2.51, 3.83, 19.01], [-1.65, 6.72, 19.01], [-0.82, 9.62, 19.02], [-5.82, 11.03, 19.02], [0.41, 4.53, 19.03], [1.24, 7.45, 19.03], [-8.73, 10.32, 19.03], [-2.92, 11.77, 19.06], [3.3, 5.28, 19.02], [5.38, 3.14, 19.03], [-4.97, 7.68, 20.16], [-2.92, 5.52, 20.11], [-2.04, 8.37, 20.16], [-0.89, 3.34, 20.16], [-0.02, 6.23, 20.16], [0.83, 9.14, 20.27], [-4.19, 10.52, 20.27], [2.05, 4.13, 20.27], [2.89, 6.96, 20.27], [-7.06, 9.83, 20.27], [-1.19, 11.28, 20.27], [-5.82, 4.86, 20.16], [-9.16, 12.03, 20.16], [3.92, 3.11, 22.01], [2.55, 5.54, 21.94], [1.13, 7.89, 22.0], [-0.23, 10.15, 21.94], [-4.21, 3.13, 22.05], [-5.6, 5.44, 22.06], [-6.99, 7.84, 22.0], [-8.3, 10.2, 22.0], [-1.51, 3.24, 22.06], [-2.92, 5.52, 22.1], [-4.34, 7.84, 22.05], [-5.66, 10.25, 21.94], [1.16, 3.28, 22.01], [-0.2, 5.6, 22.05], [-1.64, 7.88, 22.06], [-3.02, 10.18, 22.01], [-4.98, 7.62, 12.07], [-2.93, 5.45, 12.13], [-2.04, 8.32, 12.13], [-0.88, 3.31, 12.12], [-0.02, 6.13, 12.14], [0.82, 9.07, 11.99], [-4.16, 10.5, 12.02], [2.05, 4.05, 12.02], [2.9, 6.9, 12.0], [-7.07, 9.8, 11.93], [4.23, 1.94, 11.95], [4.99, 4.69, 12.06], [7.02, 2.57, 11.97], [-6.67, 8.11, 13.24], [-4.61, 5.95, 13.26], [-3.74, 8.84, 13.24], [-2.54, 3.76, 13.23], [-1.67, 6.66, 13.25], [-0.83, 9.59, 13.24], [-5.83, 10.98, 13.24], [0.42, 4.48, 13.27], [1.24, 7.4, 13.24], [2.08, 10.28, 13.23], [2.49, 2.35, 13.22], [3.31, 5.23, 13.24], [5.42, 3.06, 13.29], [-5.01, 7.65, 14.72], [-2.93, 5.49, 14.74], [-2.08, 8.38, 14.74], [-0.84, 3.3, 14.74], [-0.0, 6.21, 14.74], [0.82, 9.1, 14.7], [-4.16, 10.53, 14.72], [2.08, 4.04, 14.72], [2.9, 6.93, 14.71], [-7.08, 9.8, 14.7], [-1.26, 11.25, 14.72], [4.97, 4.77, 14.74], [-3.75, 2.6, 14.72], [-6.66, 8.14, 16.13], [-4.59, 5.98, 16.13], [-3.75, 8.86, 16.14], [-2.5, 3.81, 16.13], [-1.67, 6.7, 16.13], [-0.84, 9.58, 16.13], [-5.83, 11.01, 16.13], [0.41, 4.53, 16.14], [1.24, 7.42, 16.13], [2.08, 10.3, 16.13], [2.49, 2.37, 16.14], [3.32, 5.26, 16.14], [5.4, 3.1, 16.15], [-5.0, 7.67, 17.53], [-2.92, 5.5, 17.52], [-2.07, 8.4, 17.53], [-0.84, 3.32, 17.53], [-0.0, 6.23, 17.54], [0.83, 9.12, 17.55], [-4.15, 10.55, 17.56], [2.07, 4.06, 17.56], [2.9, 6.95, 17.55], [-7.07, 9.82, 17.55], [-1.26, 11.28, 17.56], [4.97, 4.79, 17.54], [-3.75, 2.62, 17.54], [7.92, 0.85, 1.76], [6.57, 3.19, 1.77], [5.2, 5.53, 1.76], [3.84, 7.87, 1.76], [-0.22, 0.85, 1.79], [-1.56, 3.2, 1.76], [-2.92, 5.54, 1.74], [-4.29, 7.86, 1.76], [2.49, 0.85, 1.8], [1.15, 3.2, 1.81], [-0.21, 5.56, 1.76], [-1.56, 7.88, 1.76], [5.21, 0.85, 1.79], [3.85, 3.19, 1.81], [2.49, 5.55, 1.8], [1.14, 7.89, 1.76], [3.85, 9.45, 3.91], [7.92, 2.43, 3.89], [6.54, 4.77, 3.89], [5.19, 7.11, 3.89], [-4.26, 9.46, 3.91], [-0.2, 2.43, 3.91], [-1.56, 4.77, 3.89], [-2.92, 7.12, 3.88], [-1.57, 9.46, 3.91], [2.5, 2.44, 3.93], [1.15, 4.77, 3.93], [-0.21, 7.12, 3.89], [1.16, 9.46, 3.92], [5.2, 2.44, 3.92], [3.85, 4.77, 3.94], [2.49, 7.12, 3.92], [2.5, 10.27, 6.06], [6.57, 3.24, 6.07], [5.2, 5.58, 6.08], [3.84, 7.93, 6.05], [-5.63, 10.26, 6.06], [-1.56, 3.24, 6.04], [-2.92, 5.57, 6.04], [-4.27, 7.92, 6.04], [-2.91, 10.26, 6.07], [1.16, 3.24, 6.09], [-0.2, 5.58, 6.05], [-1.56, 7.91, 6.04], [-0.2, 10.22, 6.01], [3.85, 3.24, 6.1], [2.51, 5.58, 6.09], [1.16, 7.92, 6.07], [3.82, 9.53, 8.22], [7.88, 2.5, 8.2], [6.53, 4.78, 8.22], [5.19, 7.22, 8.19], [-4.27, 9.53, 8.19], [-0.21, 2.46, 8.18], [-1.56, 4.82, 8.14], [-2.93, 7.14, 8.12], [-1.58, 9.49, 8.17], [2.53, 2.51, 8.26], [1.16, 4.82, 8.2], [-0.2, 7.16, 8.15], [1.17, 9.51, 8.22], [5.23, 2.41, 8.14], [3.88, 4.78, 8.3], [2.52, 7.15, 8.21], [2.36, 10.52, 10.41], [5.26, 5.73, 10.28], [3.82, 7.99, 10.34], [-5.6, 10.36, 10.31], [-1.43, 3.32, 10.22], [-2.89, 5.59, 10.19], [-4.26, 7.97, 10.22], [-3.0, 10.33, 10.28], [1.15, 3.38, 10.28], [-0.21, 5.7, 10.21], [-1.68, 7.94, 10.2], [-0.29, 10.12, 10.28], [2.51, 5.62, 10.34], [1.14, 7.94, 10.27], [5.04, 3.22, 10.46]]}, "run_times": ["search for forms and paths on the learned potential PET-MAD, 18 runs (95 to 187 atoms): 2 to 2,807 s each on 8 vCPUs (AMD EPYC, Intel Xeon).", "search for forms and paths on the learned potential PET-MAD, 2 runs (186 to 188 atoms): 3,816 to 11,737 s each on 16 vCPUs (AMD EPYC, Intel Xeon).", "force constants on the learned potential PET-MAD, from which DFT's optimiser starts, 13 runs (186 to 187 atoms): 55 to 313 s each on 8 vCPUs (AMD EPYC, Intel Xeon).", "r²SCAN relaxations of forms, paths and saddles in the DFT code, 15 runs (186 to 187 atoms): 21 to 154 s each on one H100.", "r²SCAN single point, with a search for lower electronic states, in the DFT code, 7 runs (186 to 187 atoms): 91 to 116 s each on one H100.", "PBEsol stresses of the perfect crystal, for its lattice, in the DFT code (2 atoms): 13 s on 16 vCPUs (AMD EPYC).", "PBEsol single point, with a search for lower electronic states, in the DFT code, 4 runs (186 to 187 atoms): 42 to 50 s each on one H100.", "RPBE stresses of the perfect crystal, for its lattice, in the DFT code (2 atoms): 13 s on 16 vCPUs (AMD EPYC).", "RPBE single point, with a search for lower electronic states, in the DFT code, 4 runs (186 to 187 atoms): 45 to 53 s each on one H100.", "r²SCAN single point, with a search for lower electronic states, in the DFT code (187 atoms): 135 s on one H200.", "PBEsol single point, with a search for lower electronic states, in the DFT code (187 atoms): 78 s on one H200.", "RPBE single point, with a search for lower electronic states, in the DFT code (187 atoms): 97 s on one H200.", "r²SCAN relaxations of forms, paths and saddles in the DFT code, 19 runs (95 to 96 atoms): 252 to 1,654 s each on 8 vCPUs (AMD EPYC, Intel Xeon).", "r²SCAN single point, with a search for lower electronic states, in the DFT code, 10 runs (95 to 96 atoms): 584 to 4,119 s each on 8 vCPUs (AMD EPYC, Intel Xeon).", "PBEsol single point, with a search for lower electronic states, in the DFT code, 5 runs (95 to 96 atoms): 355 to 1,427 s each on 8 vCPUs (AMD EPYC, Intel Xeon).", "RPBE single point, with a search for lower electronic states, in the DFT code, 5 runs (95 to 96 atoms): 338 to 463 s each on 8 vCPUs (AMD EPYC)."]}